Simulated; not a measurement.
{"formula": "AlTa6C3S6", "space_group": "C2/m", "property": "optical response and colour of a metal", "method": {"name": "r²SCAN", "program": "dft", "known_error": "In our tests on 21 metals, its reflectance near 633 nm missed the measured one by 4 percentage points in the median, but by 19 to 28 in copper, TiN and AuAl₂, and in an earlier test by 38 in VN."}, "notes": ["The spectrum is that of independent particles, without local fields or spin–orbit coupling. The free electrons' damping isn't calculated, but taken as 0.1 eV. The transitions between bands are smeared by 0.1 eV, and their lifetimes, which would smooth peaks and dips, are left out.", "A reflectance is a flat surface's at normal incidence, and the colour is that of its mirror reflection in daylight. They and ε are means over polarisations. The film is free-standing and has that mean ε, and the sunlight is AM1.5G. The sphere is far smaller than the wavelength, and a value for a range is a mean over photon energy. The dip is the lowest clear local minimum from 390 to 750 nm, and its place is only rough.", "The lowest plasmon is taken as the first energy at which ε₁ rises through zero with an ε₂ under 2, or under 5 if that zero is sharp. The strongest peak of energy loss can lie far higher. Over 8 eV ε₁ often grazes zero, so the plasmon can be many eV wide, and another zero could have counted. Its energy hasn't been tested against measurement."], "structure": {"cell": {"a": 5.757, "b": 9.972, "c": 8.714, "beta": 102.9}, "sites": [["Al", "2a", 0, 0, 0], ["Ta", "4i", 0.1207, 0, 0.373], ["Ta", "8j", 0.1231, 0.3345, 0.3675], ["C", "2d", 0, 0.5, 0.5], ["C", "4h", 0, 0.1711, 0.5], ["S", "4i", 0.275, 0, 0.8291], ["S", "8j", 0.2221, 0.1653, 0.1737]], "relaxed_in": "r²SCAN", "starting_structure": "a guess, made by putting other elements into another crystal's structure, and relaxing or resizing it with learned potentials"}, "values": {"unscreened_plasma_energy_of_free_electrons_eV": 3.84, "least_unscreened_plasma_energy_over_polarisations_eV": 1.89, "polarisation_of_plasmon_and_onset": "in the direction in which the crystal conducts best", "lowest_plasmon_eV": 22.58, "interband_onset_eV": null, "reflectance_percent": {"450 nm": 35, "550 nm": 33, "633 nm": 32, "650 nm": 33}, "permittivity_at_633_nm": {"ε1": 6.7, "ε2": 5.9}, "dip_in_reflectance": {"wavelength_nm": 610, "reflectance_percent": 32}, "interband_ε2": {"0.5 eV": 34, "0.75 eV": 24, "1 eV": 15, "1.25 eV": 9.3, "1.5 eV": 5.3, "2 eV": 5.8, "3 eV": 13, "5 eV": 10}, "colour_CIELAB": {"L*": 64, "a*": 0, "b*": -4, "C*": 4}, "sunlight_absorbed_by_an_opaque_piece_percent": 53, "daylight_through_a_10_nm_film_percent": 48, "width_of_hyperbolic_range_eV": 0.97, "absorption_of_a_small_sphere_in_water_um2_per_um3": {"400 to 700 nm": 15, "700 to 1350 nm": 9.1}, "mean_interband_ε2_from_800_to_2500_nm": 16}, "ground_state": {"method": "r²SCAN", "program": "dft", "energy_above_hull_meV_per_atom": 23, "magnetic_order": "none"}, "notes_on_the_results": {"notes": ["The free electrons' plasma energy is 3.84 eV (4.7 at 3° from a, 4.3 along b and 1.9 nearly perpendicular to the ab plane). The plasmon is given for light polarised in the direction in which the crystal conducts best. That polarisation's ε₁ first rises through zero at 1.84 eV, but with an ε₂ of 5.5 that is too damped to count as a plasmon. The lowest zero that is sharp, or has little loss, is the plasmon at 22.58 eV.", "Up to 8 eV, the mean ε₂ of the transitions between bands has local peaks of 12 at 3.0 eV and 11 at 5.2 eV. For light polarised in the direction in which the crystal conducts best, the ε₂ of the transitions between bands is already over 1 at 0.3 eV, the lowest energy that is looked at, so no onset is given. A clear window, in which it stays under 1 just above the plasmon, is looked for only where the plasmon lies under 5 eV.", "At 633 nm, by axis, ε is 1.3 + 5.8i along a, 1.4 + 5.4i along b and 17 + 6.5i perpendicular to the ab plane. Depending on the polarisation, the reflectance runs from 28 to 39%, a contrast of 12 points by the unrounded values.", "Between 0.5 and 5 eV, a small sphere of it in water absorbs with its most prominent peak at 1.72 eV, where its cross-section for each volume is 23 μm² per μm³ and ε is −3.1 + 5.3i for the polarisation that absorbs most. By 5 eV that cross-section has risen further, to 31. The sphere's plasmon needs ε₁ near −3.5 and a small ε₂.", "From 0.62 eV to 1.59 eV the crystal is hyperbolic: ε₁ is negative for one polarisation and positive for another, and in both larger in size than ε₂. The loss matters least at 1.44 eV, where ε is −11 + 8.4i along b and 15 + 3.1i perpendicular to the ab plane. Its lower end is set by the positive ε₁, and just beyond it ε is 4.7 + 5.2i perpendicular to the ab plane. Its upper end is set by the negative ε₁, and just beyond it ε is −6.0 + 6.1i along b."]}, "run_times": {"this_property": ["r²SCAN single point with independent-particle optics (16 atoms, 245 k-points, 170 bands, k·p interpolation between the k-points): 60 s on 16 vCPUs (AMD EPYC)."]}}